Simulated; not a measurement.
{"formula": "C10H8I2N2Zn", "space_group": "C2/c", "property": "refractive index and optical absorption", "method": {"name": "r²SCAN+rVV10 by independent particles, moved to HSE06's gap, without excitons, local fields, phonons or spin–orbit coupling", "program": "dft", "known_error": "In our tests on three crystals of molecules or rare-gas atoms the refractive index was 6 to 9% too high, partly because their relaxed cells are denser than the measured ones."}, "notes": ["Local fields, which are strong in a molecule or a molecular ion, would lower the index most along its bonds, and can halve the birefringence. If p, d or f levels of I form a band edge, spin–orbit coupling mixes them, which can brighten a weak or forbidden transition, though not one that parity forbids.", "The onsets rest on HSE06's gap, which is too narrow in such crystals, and leave out excitons, which lower a real edge and so take back much of that error, or reverse it. In our two tests, that gap lay 0.3 and 0.4 eV above the measured edge of absorption.", "The remaining notes are on the crystal's structure and ground state.", "In a crystal of molecules, the gap in r²SCAN+rVV10 was typically 35 to 45% narrower than by G₀W₀ in our tests.", "With spin–orbit coupling a gap in r²SCAN+rVV10 is usually too narrow, so it needn't be nearer the real one than the gap without."], "caution": "Some of these results are doubtful; see the notes after them.", "structure": {"cell": {"a": 15.704, "b": 8.179, "c": 12.808, "beta": 129.44}, "sites": [["N", "8f", 0.0567, 0.1548, 0.206], ["H", "8f", 0.0445, 0.2546, 0.7156], ["H", "8f", 0.1297, 0.2904, 0.1464], ["H", "8f", 0.1488, 0.2317, 0.6313], ["H", "8f", 0.1952, 0.0466, 0.0982], ["Zn", "4e", 0, 0.3433, 0.25], ["C", "8f", 0.0319, 0.0062, 0.2257], ["C", "8f", 0.0649, 0.1356, 0.7003], ["C", "8f", 0.1138, 0.1674, 0.1618], ["C", "8f", 0.1239, 0.1223, 0.6538], ["C", "8f", 0.1493, 0.0314, 0.1345], ["I", "8f", 0.1512, 0.5003, 0.4618]], "relaxed_in": "r²SCAN+rVV10", "starting_structure": "a measured one from the Crystallography Open Database"}, "values": {"refractive_index_at_long_wavelengths": 1.87, "electronic_permittivity": 3.5, "refractive_index_at_589_nm": 1.94, "refractive_index_at_589_nm_by_polarisation": {"at 61° from c": 1.75, "along b": 1.97, "at 22° from a": 2.1}, "birefringence_at_long_wavelengths": 0.283, "birefringence_at_589_nm": 0.348, "abbe_number": 15, "onset_of_direct_absorption_at_1_per_μm_eV": 3.44, "onset_above_band_gap_eV": 0.06, "onset_of_direct_absorption_at_10_per_μm_eV": 4.01, "direct_absorption_at_589_nm_per_μm": 0, "efficiency_of_an_ideal_solar_cell_0.5_μm_thick_by_direct_absorption_percent": 1.5}, "ground_state": {"method": "r²SCAN+rVV10", "program": "dft", "energy_above_hull_meV_per_atom": 187, "magnetic_order": "none"}, "notes_on_the_results": {"notes": ["Every transition is moved up by 0.73 eV, which makes the least direct gap 3.38 eV, as in HSE06. That is also its band gap, to within 0.02 eV.", "The transition across r²SCAN+rVV10's least direct gap, at Γ, is forbidden or nearly so: its Kane energy 2|p|²/m is under 0.01 eV. The first transition at that point whose mean Kane energy is 1 eV or more lies 0.66 eV higher.", "The polarisations' onsets lie close together: their spread, from where one reaches 1 per μm to where all do, is 0.03 eV.", "Up to 10 eV, the mean ε₂, smoothed by 0.1 eV, has peaks of 3.4 at 4.3 eV, 4.2 at 7.1 eV and 4.1 at 8.2 eV.", "Spin–orbit coupling, which is left out, narrows the least direct gap by 0.23 eV, and may move the onsets by as much."]}, "run_times": {"this_property": ["HSE06 single point with band energies (46 atoms, 18 k-points, bands at 4 k-points): 49 s on 32 vCPUs (Intel Xeon).", "r²SCAN+rVV10 single point with independent-particle optics (46 atoms, 36 k-points, 240 bands, k·p interpolation between the k-points): 41 s on 16 vCPUs (AMD EPYC).", "r²SCAN+rVV10 single point with independent-particle optics (46 atoms, 36 k-points, 1 k-point for the optics, 72 empty bands): 54 s on 16 vCPUs (Intel Xeon).", "Together these used 51 vCPU-minutes."]}}